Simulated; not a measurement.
{"formula": "ZrCuP", "space_group": "P4/nmm", "property": "relaxed structure and formation energy", "method": {"name": "r²SCAN", "program": "dft", "known_error": "On compounds other than oxides and halides in our tests, it missed measured formation enthalpies by 0.06 eV per atom and volumes by 1.6% on average. Its competing phases and elements may have used any of our builds. Put on one zero, their energies agreed within 0.13 meV per atom in nine of ten, but about one magnetic run in fifty ended in another state."}, "notes": ["A learned potential took the relaxation's first steps, and DFT finished it. No distortion of lower symmetry was looked for, except any that an order of spins or orbitals brings, so the crystal may be unstable against one.", "The hull is built from a list of measured and predicted phases of these elements, in the same method. Most of those were relaxed by a learned potential and then loosely by DFT, which in a few left the potential's cell as it was.", "In our tests the cohesive energies of 22 transition metals missed by 0.4 eV per atom on average, and a compound carries its elements' errors in proportion.", "The states at the Fermi level are averaged over about 0.1 eV.", "The formation energy is relative to ω-Zr (lower in r²SCAN than its usual form), fcc Cu and black P (measured enthalpies usually start from red P or else from white P, which lies higher).", "Our list of phases has no other structure of this formula, so none was compared."], "structure": {"origin_choice": 2, "cell": {"a": 3.648, "c": 6.703}, "sites": [["Zr", "2c", 0.25, 0.25, 0.3581], ["Cu", "2a", 0.75, 0.25, 0], ["P", "2c", 0.25, 0.25, 0.763]], "relaxed_in": "r²SCAN", "before_relaxation": {"source": "a calculated one from the Alexandria database", "space_group": "P4/nmm", "origin_choice": 2, "cell": {"a": 3.664, "c": 6.747}, "sites": [["Zr", "2c", 0.25, 0.25, 0.3575], ["Cu", "2a", 0.75, 0.25, 0], ["P", "2c", 0.25, 0.25, 0.7603]]}}, "values": {"formation_energy_eV_per_atom": -0.92, "energy_above_hull_meV_per_atom": 118, "cohesive_energy_eV_per_atom": 5.24, "band_gap_eV": 0.0, "states_at_fermi_level_per_eV_per_atom": 0.2, "unenhanced_sommerfeld_coefficient_mJ_per_K2_per_mol_of_atoms": 0.47, "density_g_per_cm3": 6.92, "volume_Å3_per_atom": 14.87, "magnetic_order": "none", "dimensions_of_bonding": 3, "is_polar": false, "nearest_neighbours_Å": {"Cu–P": 2.42, "Zr–P": 2.7}, "neighbours": {"Zr": "5 P (4 at 2.70 and 1 at 2.71 Å), 4 Cu at 3.01 Å and 8 Zr (4 at 3.21 and 4 at 3.65 Å)", "Cu": "4 P at 2.42 Å, 4 Cu at 2.58 Å and 4 Zr at 3.01 Å [CuP₄ tetrahedron, angles 98 to 116°]", "P": "4 Cu at 2.42 Å and 5 Zr (4 at 2.70 and 1 at 2.71 Å)"}, "lowest_mixture_of_other_formulas": [{"formula": "ZrP", "space_group": "P6_3/mmc", "share_of_atoms": 0.667, "formation_energy_eV_per_atom": -1.557, "structure_is_from": "the Materials Project"}, {"formula": "Cu", "share_of_atoms": 0.333}], "energy_above_that_mixture_meV_per_atom": 118}, "notes_on_the_results": {"notes": ["Through its 5 P, Zr shares edges with 8 Zr and 4 Cu, and corners with 4 Zr (Zr–P–Zr 145°) and 12 Cu. Through its 4 P, Cu shares edges with 4 Zr and 4 Cu, and corners with 12 Zr and 4 Cu (Cu–P–Cu 98°).", "No lower state came from starting with parallel spins.", "It has no gap, as the valence and conduction bands overlap, by at least 0.50 eV."]}, "run_times": {"relaxation_and_ground_state": ["The learned potential PET-MAD, first guess at the structure, which DFT may not use (6 atoms): 9 s on 4 vCPUs (AMD EPYC).", "r²SCAN single point, 5 runs (6 atoms): from 4 s (100 k-points, spin-polarised) to 5 s (384 k-points, spin-polarised, light settings) on 4 vCPUs (AMD EPYC), summing to 23 s.", "r²SCAN relaxation (6 atoms, 392 k-points, 5 steps): 5 s on 4 vCPUs (AMD EPYC).", "r²SCAN relaxation (6 atoms, 968 k-points, 4 steps): 4 s on 16 vCPUs (AMD EPYC).", "r²SCAN single point with band energies, 3 runs (6 atoms, 486 k-points): from 5 s (bands at 20 k-points) to 9 s (bands at 234 k-points) on 4 vCPUs (AMD EPYC), summing to 20 s.", "r²SCAN single point with band energies (6 atoms, 486 k-points, bands at 736 k-points): 5 s on 16 vCPUs (AMD EPYC).", "Together these used 6.2 vCPU-minutes."]}}